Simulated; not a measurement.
{"material": "ZrO2 with Ca on 3.12% of the cation sites and compensating vacancies on 1.56% of the O sites, as a (111) film at -2% biaxial strain", "series": ["Fluorite oxides with 1 Ca on cation sites and 1 anion vacancy, in a cell of 32 formula units, as a (111) film at -2% strain: the host changes", "ZrO2 with 1 X on cation sites and 1 anion vacancy, in a cell of 32 formula units, as a (111) film at -2% strain: the element X changes", "ZrO2 with 1 Ca on cation sites and 1 anion vacancy, in a cell of 32 formula units, as a (111) film: the strain changes", "ZrO2 with n Ca on cation sites and n anion vacancies, in a cell of 32 formula units, as a (111) film at -2% strain: the number n changes"], "method": "Plane-wave PAW DFT in our DFT code, with static nuclei, in a neutral periodic cell of 32 formula units, Zr31CaO63. Structures were searched with the learned potential PET-MAD, which also proposed the steps, and relaxed on r²SCAN+rVV10's forces at the k-point (¼, ¼, ¼). Values in r²SCAN, PBEsol and LDA are each relaxed again in that functional, on its own lattice, and HSE06's are single points on the r²SCAN+rVV10 structures. Energies, gaps and charges are taken on four k-points that include Γ, after a search for lower electronic states, which also tries spin in the main method, and in the others if the gap is narrow. A gap is between the last filled and the first empty level there, a defect's included. The smooth cutoff is centred at 570 eV, or 510 eV in HSE06. The film is a bulk cell with no surfaces, whose plane is held at this strain from the same composition's stress-free polar phase (positive is tensile). It can stretch and shear out of that plane. The polar phase's long axis is a, its polar and spacer layers alternate along b, and its polar axis is c. Space groups are those of the pure oxides. Each phase was tested for a plateau by relaxing its atoms further, towards 0.001 eV/Å, and then its cell if they moved, and any fall of over 0.5 meV per formula unit was kept. The cations are in one fixed quasi-random arrangement. VASP 6.6.1 repeated the r²SCAN+rVV10 points at (¼, ¼, ¼) and 600 eV. Coordinations are Hoppe's effective ones, with their weighted bond lengths. PET-MAD tried each compensating vacancy or guest anion on each site in turn, separately in each stress-free phase. The search for the tetragonal phase leans against forms in which Hf and Zr lose their eighth bond, and of two searches for a sevenfold phase, one that keeps it whole is preferred to one that half collapses. Each rival phase is clamped to the same plane, in the lowest of the orientations that fit it best. The polar phase has the film's named orientation, and is listed again in its own lowest one, which is the fair match for its rivals. Lattices are in the first one's axes. The orientations that are tried follow the pure phase's shape and symmetry, so with dopants or vacancies an untried one can lie lower. The other methods keep the main one's orientations, which needn't be their lowest, as the functionals differ in how far they favour a denser one. A phase that wasn't found may last in an orientation that fits less well. Two cells' levels are lined up by the mean electrostatic potential at their O atoms. There is no vibrational, surface or interface energy.", "known_errors": ["The checks against measurements give mean differences, for r²SCAN+rVV10 unless another method is named. Our marks were set beforehand. A value's is in brackets, and changes between compositions or stresses have to be within 50% of their size, with 80% going the right way.", "The polar phase's lattice constants, against measured ones of HfO2 with Ce, Y or Zr and of ZrO2: 0.6% off on 16 values (mark 1%). This met our marks.", "The HSE06 gap, against a film of Hf0.5Zr0.5O2: 6% too high on 1 value (mark 10%). This met our marks.", "The tetragonal phase's energy over the monoclinic's at 0 K, against the heats of that change in hot HfO2 and ZrO2: 28% too high on 2 values (mark 30%); the change is 98% off. This missed our marks.", "Whether the dopants with which one lab found a high remanent polarisation (Y, La, Sr, Ba, Nd, Sm and Er) favour polar over monoclinic HfO2, at 6.25%, more than those with a low one (Al, Ga, In, Mg, Co and Ni): 42 of 42 pairs go the right way. This met our marks. The order within either group wasn't tested.", "Which way HfO2's phases move with more Y, Sr, Ba, Mg or Ce, against experiment: 5 of 6 go the right way. This met our marks. The wrong one is Mg's.", "Other dopants weren't checked, nor the effects of vacancies or strain.", "VASP's r²SCAN+rVV10 differs by 6% on 23 energies (of 36 meV per formula unit on average).", "In undoped crystals, on 33 energies (of 47 meV per formula unit on average), the differences from the RPA are 6% for r²SCAN+rVV10, 33% for r²SCAN, 13% for PBEsol, 35% for LDA and 50% for HSE06.", "A doped cell's stress-free phases are searched twice, the second time harder. So a lower form may remain.", "Another quasi-random arrangement of the dopants changed 84 energies between phases by 24% on average, and 28 meV per formula unit at most."], "energy_over_the_polar_phase_meV_per_formula_unit": {"antipolar orthorhombic (Pbca)": {"r²SCAN+rVV10": -19.3, "r²SCAN": -15.8, "PBEsol": -16.0, "LDA": -17.6, "HSE06": -13.2, "r²SCAN+rVV10 in VASP": -19.4, "methods_agree_on_the_sign": "yes"}, "tetragonal (P4₂/nmc)": {"r²SCAN+rVV10": -8.6, "r²SCAN": -4.1, "PBEsol": -7.9, "LDA": -26.5, "HSE06": -2.9, "r²SCAN+rVV10 in VASP": -9.6, "methods_agree_on_the_sign": "yes"}, "best-oriented polar": {"r²SCAN+rVV10": 0.0, "r²SCAN": 0.0, "PBEsol": 0.0, "LDA": 0.0, "HSE06": 0.0, "r²SCAN+rVV10 in VASP": 0.0, "methods_agree_on_the_sign": "too close to tell"}}, "lowest_of_these": {"r²SCAN+rVV10": "antipolar", "r²SCAN": "antipolar", "PBEsol": "antipolar", "LDA": "tetragonal", "HSE06": "antipolar", "r²SCAN+rVV10 in VASP": "antipolar"}, "changes": {"from": "ZrO2 with Ca on 3.12% of the cation sites and compensating vacancies on 1.56% of the O sites, as a (111) film at 0% biaxial strain", "the antipolar orthorhombic (Pbca) phase's energy over that of the polar phase in the film's named orientation, in meV per formula unit": {"r²SCAN+rVV10": -8.3, "r²SCAN": -8.2, "PBEsol": -7.4, "LDA": -7.3, "HSE06": -8.1, "methods_agree_on_the_sign": "yes"}, "the tetragonal (P4₂/nmc) phase's energy over that of the polar phase in the film's named orientation, in meV per formula unit": {"r²SCAN+rVV10": -23.1, "r²SCAN": -23.5, "PBEsol": -22.6, "LDA": -24.9, "HSE06": -23.8, "methods_agree_on_the_sign": "yes"}, "the best-oriented polar phase's energy over that of the polar phase in the film's named orientation, in meV per formula unit": {"r²SCAN+rVV10": 0.0, "r²SCAN": 0.0, "PBEsol": 0.0, "LDA": 0.0, "HSE06": 0.0, "methods_agree_on_the_sign": "too close to tell"}, "the polar phase's gap, in eV": {"r²SCAN+rVV10": 0.04, "r²SCAN": 0.04, "PBEsol": 0.05, "LDA": 0.05, "HSE06": 0.06, "methods_agree_on_the_sign": "yes"}, "the polar phase's last filled and first empty levels, in eV": {"HSE06": [0.0, 0.06]}}, "phases": {"polar orthorhombic (Pca2₁)": {"search": "PET-MAD relaxed 17 starts, of which 17 kept this phase, and r²SCAN+rVV10 refined 1.", "r²SCAN+rVV10": {"a_b_c_A": [5.228, 5.033, 5.072], "angles_deg": [88.4, 88.5, 88.6], "volume_per_cation_site_A3": 33.33, "by_element": {"Ca": {"coordination": 6.0, "bond_A": 2.286, "bader_charge_e": 1.58}, "Zr": {"coordination": 6.7, "bond_A": 2.13, "bader_charge_e": 2.68}, "O": {"coordination": 3.4, "bond_A": 2.131, "bader_charge_e": -1.34}}, "mean_anion_shifts_from_fluorite_A": {"tetragonal_along_a": 0.341, "polar_along_c": 0.286, "antipolar_along_c": 0.28}, "mean_stress_in_the_plane_GPa": -7.7, "rms_shift_from_the_pure_phase_A": 0.1}, "r²SCAN": {"a_b_c_A": [5.242, 5.044, 5.087], "angles_deg": [88.4, 88.5, 88.6]}, "PBEsol": {"a_b_c_A": [5.214, 5.024, 5.061], "angles_deg": [88.4, 88.5, 88.5]}, "LDA": {"a_b_c_A": [5.171, 4.99, 5.021], "angles_deg": [88.4, 88.5, 88.5]}, "gap_eV": {"r²SCAN+rVV10": 3.93, "r²SCAN": 3.99, "PBEsol": 3.54, "LDA": 3.51, "HSE06": 5.08}, "lowest_sites_found": [{"what": "anion vacancy", "bonded_sites": ["Ca", "Zr", "Zr"], "nearest_dopant_A": 2.1}]}, "monoclinic (P2₁/c)": {"search": "PET-MAD relaxed 2 starts, of which 0 kept this phase, and r²SCAN+rVV10 refined 1.", "not_found": "In r²SCAN+rVV10 it relaxed to a structure nearer to the tetragonal phase. It ended 0.32 Å rms from the pure tetragonal phase, with 1 atom over 0.7 Å from its sites, and 40% of the way to the monoclinic phase. That end lies at -1.6 meV per formula unit from the polar phase."}, "antipolar orthorhombic (Pbca)": {"search": "PET-MAD relaxed 20 starts, of which 20 kept this phase, and r²SCAN+rVV10 refined 2.", "r²SCAN+rVV10": {"a_b_c_A": [5.229, 5.01, 5.072], "angles_deg": [88.7, 88.5, 88.8], "volume_per_cation_site_A3": 33.19, "by_element": {"Ca": {"coordination": 5.9, "bond_A": 2.286, "bader_charge_e": 1.57}, "Zr": {"coordination": 6.7, "bond_A": 2.133, "bader_charge_e": 2.68}, "O": {"coordination": 3.4, "bond_A": 2.134, "bader_charge_e": -1.34}}, "mean_stress_in_the_plane_GPa": -6.8}, "r²SCAN": {"a_b_c_A": [5.24, 5.022, 5.087], "angles_deg": [88.6, 88.6, 88.8]}, "PBEsol": {"a_b_c_A": [5.216, 5.0, 5.061], "angles_deg": [88.7, 88.5, 88.8]}, "LDA": {"a_b_c_A": [5.176, 4.965, 5.021], "angles_deg": [88.7, 88.5, 88.7]}, "gap_eV": {"r²SCAN+rVV10": 4.11, "r²SCAN": 4.18, "PBEsol": 3.69, "LDA": 3.64, "HSE06": 5.25}, "last_filled_and_first_empty_levels'_shifts_from_the_polar_phase_eV": {"HSE06": [-0.13, 0.04]}, "lowest_sites_found": [{"what": "anion vacancy", "bonded_sites": ["Ca", "Zr", "Zr"], "nearest_dopant_A": 2.0}]}, "tetragonal (P4₂/nmc)": {"search": "PET-MAD relaxed 27 starts, of which 27 kept this phase, and r²SCAN+rVV10 refined 4.", "r²SCAN+rVV10": {"a_b_c_A": [5.192, 5.078, 5.079], "angles_deg": [87.8, 88.9, 88.5], "volume_per_cation_site_A3": 33.43, "by_element": {"Ca": {"coordination": 6.8, "bond_A": 2.315, "bader_charge_e": 1.58}, "Zr": {"coordination": 6.7, "bond_A": 2.149, "bader_charge_e": 2.69}, "O": {"coordination": 3.4, "bond_A": 2.152, "bader_charge_e": -1.35}}, "mean_stress_in_the_plane_GPa": -2.6, "rms_shift_from_the_pure_phase_A": 0.11, "share_of_Hf_and_Zr_with_eight_bonds_of_those_that_vacancies_allow": 1.0}, "r²SCAN": {"a_b_c_A": [5.23, 5.096, 5.097], "angles_deg": [87.7, 88.6, 88.2]}, "PBEsol": {"a_b_c_A": [5.173, 5.067, 5.067], "angles_deg": [87.9, 88.9, 88.5]}, "LDA": {"a_b_c_A": [5.101, 5.023, 5.022], "angles_deg": [88.0, 89.3, 89.0]}, "gap_eV": {"r²SCAN+rVV10": 4.48, "r²SCAN": 4.51, "PBEsol": 3.95, "LDA": 3.87, "HSE06": 5.62}, "last_filled_and_first_empty_levels'_shifts_from_the_polar_phase_eV": {"HSE06": [-0.1, 0.44]}, "lowest_sites_found": [{"what": "anion vacancy", "bonded_sites": ["Ca", "Zr", "Zr", "Zr"], "nearest_dopant_A": 2.0}]}, "best-oriented polar": {"search": "PET-MAD relaxed 21 starts, of which 21 kept this phase, and r²SCAN+rVV10 refined 2.", "r²SCAN+rVV10": {"a_b_c_A": [5.228, 5.033, 5.072], "angles_deg": [88.4, 88.5, 88.6], "volume_per_cation_site_A3": 33.33, "by_element": {"Ca": {"coordination": 6.0, "bond_A": 2.286, "bader_charge_e": 1.58}, "Zr": {"coordination": 6.7, "bond_A": 2.13, "bader_charge_e": 2.68}, "O": {"coordination": 3.4, "bond_A": 2.131, "bader_charge_e": -1.34}}, "mean_stress_in_the_plane_GPa": -7.7}, "r²SCAN": {"a_b_c_A": [5.242, 5.044, 5.087], "angles_deg": [88.4, 88.5, 88.6]}, "PBEsol": {"a_b_c_A": [5.214, 5.024, 5.061], "angles_deg": [88.4, 88.5, 88.5]}, "LDA": {"a_b_c_A": [5.171, 4.99, 5.021], "angles_deg": [88.4, 88.5, 88.5]}, "gap_eV": {"r²SCAN+rVV10": 3.93, "r²SCAN": 3.99, "PBEsol": 3.54, "LDA": 3.51, "HSE06": 5.08}, "last_filled_and_first_empty_levels'_shifts_from_the_polar_phase_eV": {"HSE06": [0.0, 0.0]}}, "non-polar orthorhombic (Pbcn)": {"not_found": "It wasn't found without stress, so it wasn't tried as a film."}}, "r²SCAN+rVV10_structure_of_the_polar_phase": {"cell_A": [[10.454, 0.137, 0.141], [0.12, 10.064, 0.141], [0.12, 0.137, 10.142]], "fractional_positions": {"Ca": "0.0121 0.0072 0.0099", "Zr": "0.0169 0.0076 0.4987; 0.9862 0.2424 0.2470; 0.9863 0.2404 0.7497; 0.0129 0.5127 0.0023; 0.0168 0.5040 0.4972; 0.9860 0.7440 0.2531; 0.9881 0.7340 0.7310; 0.2351 0.0124 0.2525; 0.2328 0.0109 0.7537; 0.2636 0.2392 0.9975; 0.2662 0.2394 0.5000; 0.2351 0.5118 0.2487; 0.2354 0.5087 0.7526; 0.2673 0.7448 0.9992; 0.2700 0.7423 0.5004; 0.5174 0.0090 0.9988; 0.5174 0.0089 0.4990; 0.4835 0.2418 0.2478; 0.4838 0.2402 0.7470; 0.5098 0.5030 0.0017; 0.5149 0.5059 0.5021; 0.4826 0.7421 0.2503; 0.4844 0.7426 0.7488; 0.7390 0.0142 0.2453; 0.7380 0.0136 0.7471; 0.7678 0.2415 0.9987; 0.7683 0.2403 0.4989; 0.7359 0.5078 0.2543; 0.7353 0.5084 0.7541; 0.7479 0.7375 0.0104; 0.7632 0.7412 0.5023", "O": "0.1354 0.1512 0.1296; 0.1189 0.1495 0.3776; 0.1313 0.1429 0.6235; 0.1264 0.1597 0.8711; 0.0657 0.4184 0.1839; 0.1861 0.4108 0.4299; 0.0681 0.4126 0.6813; 0.1848 0.4184 0.9364; 0.1301 0.6524 0.1238; 0.1194 0.6464 0.3757; 0.1342 0.6429 0.6211; 0.1101 0.6521 0.8734; 0.0711 0.9144 0.2126; 0.1906 0.9162 0.4431; 0.0617 0.9126 0.6909; 0.1843 0.9061 0.9267; 0.3850 0.1056 0.1246; 0.3695 0.1063 0.3756; 0.3837 0.1058 0.6257; 0.3698 0.1029 0.8750; 0.3174 0.3424 0.1801; 0.4369 0.3386 0.4338; 0.3158 0.3407 0.6809; 0.4342 0.3388 0.9292; 0.3825 0.6070 0.1275; 0.3680 0.6054 0.3762; 0.3841 0.6062 0.6274; 0.3641 0.6073 0.8760; 0.3196 0.8430 0.1798; 0.4378 0.8414 0.4298; 0.3167 0.8397 0.6815; 0.4411 0.8400 0.9321; 0.6306 0.1454 0.1223; 0.6203 0.1463 0.3725; 0.6320 0.1463 0.6219; 0.6171 0.1459 0.8737; 0.5673 0.4105 0.1846; 0.6850 0.4113 0.4337; 0.5682 0.4126 0.6867; 0.6847 0.4153 0.9349; 0.6272 0.6402 0.1303; 0.6162 0.6468 0.3792; 0.6335 0.6440 0.6291; 0.6116 0.6438 0.8796; 0.5792 0.9036 0.1743; 0.6876 0.9102 0.4247; 0.5701 0.9110 0.6792; 0.6979 0.9122 0.9271; 0.8765 0.1194 0.1311; 0.8702 0.1041 0.3757; 0.8844 0.1070 0.6238; 0.8641 0.1125 0.8707; 0.8187 0.3473 0.1775; 0.9347 0.3409 0.4288; 0.8154 0.3411 0.6786; 0.9313 0.3529 0.9242; 0.8780 0.6106 0.1269; 0.8659 0.6084 0.3761; 0.8826 0.6008 0.6253; 0.8664 0.6371 0.8777; 0.8344 0.8539 0.1542; 0.9371 0.8347 0.4410; 0.8183 0.8402 0.6828"}}, "run_times": ["one phase's search with PET-MAD, and its r²SCAN+rVV10 relaxations in our DFT code, 10 runs (95 atoms): 512 to 3,017 s each on 4 vCPUs (AMD EPYC).", "tighter r²SCAN+rVV10 relaxations of the phases in our DFT code, 5 runs (95 atoms): 37 to 162 s each on 8 vCPUs (AMD EPYC, Intel Xeon).", "one phase's r²SCAN+rVV10 relaxations in our DFT code as a clamped film, with starts and steps from PET-MAD, 5 runs (95 atoms): 133 to 643 s each on 8 vCPUs (AMD EPYC).", "r²SCAN+rVV10 single points in our DFT code, with a search for lower electronic states and Bader charges (95 atoms): 2,073 s on 8 vCPUs (Intel Xeon).", "the phases, bands and saddle relaxed again in r²SCAN, in our DFT code, with steps from PET-MAD (95 atoms): 2,122 s on 8 vCPUs (Intel Xeon).", "tighter r²SCAN relaxations of the phases in our DFT code (95 atoms): 443 s on 8 vCPUs (Intel Xeon).", "r²SCAN single points in our DFT code, with a search for lower electronic states (95 atoms): 453 s on 8 vCPUs (AMD EPYC).", "the phases, bands and saddle relaxed again in PBEsol, in our DFT code, with steps from PET-MAD (95 atoms): 1,037 s on 8 vCPUs (Intel Xeon).", "tighter PBEsol relaxations of the phases in our DFT code (95 atoms): 198 s on 8 vCPUs (Intel Xeon).", "PBEsol single points in our DFT code, with a search for lower electronic states (95 atoms): 191 s on 8 vCPUs (Intel Xeon).", "the phases, bands and saddle relaxed again in LDA, in our DFT code, with steps from PET-MAD (95 atoms): 1,297 s on 8 vCPUs (Intel Xeon).", "tighter LDA relaxations of the phases in our DFT code (95 atoms): 398 s on 8 vCPUs (Intel Xeon).", "LDA single points in our DFT code, with a search for lower electronic states (95 atoms): 246 s on 8 vCPUs (Intel Xeon).", "HSE06 single points in our DFT code, with a search for lower electronic states (95 atoms): 3,099 s on 16 vCPUs (Intel Xeon)."]}